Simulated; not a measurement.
{"formula": "CdUO4", "space_group": "Cmmm", "property": "elastic stiffness", "method": {"name": "r²SCAN, from the stresses under strains of about 1% with the atoms relaxed, at 0 K", "program": "dft", "known_error": "In our tests of r²SCAN on semiconductors and insulators without moments, the bulk modulus was typically 6% from the measured one (167 crystals), and the shear modulus 4%, mostly too high (57)."}, "notes": ["The constants are the independent ones, in Voigt's notation, with x along a and y in the plane of a and b.", "The first three moduli are a polycrystal's, as Hill's means of Reuss's and Voigt's bounds, and they give the sound speeds and the Debye temperature. The hydrostatic bulk modulus is a single crystal's, in the limit of zero pressure. The minimum conductivity is Cahill's estimate of what vibrations alone would carry in the same solid fully disordered, at high temperature, and isn't the crystal's.", "An elastically stable crystal can still have unstable vibrations.", "The values leave out spin–orbit coupling.", "The remaining notes are on the crystal's structure and ground state.", "Where empty 5f levels set the gap, that in r²SCAN can be far narrower than a hybrid functional's, and we haven't tested it against measurement.", "With spin–orbit coupling a gap in r²SCAN is usually too narrow, so it needn't be nearer the real one than the gap without."], "caution": "Some of these results are doubtful; see the notes after them.", "structure": {"cell": {"a": 6.871, "b": 7.059, "c": 3.526}, "sites": [["Cd", "2a", 0, 0, 0], ["U", "2c", 0.5, 0, 0.5], ["O", "4h", 0.217, 0, 0.5], ["O", "4i", 0, 0.32, 0]], "relaxed_in": "r²SCAN", "starting_structure": "a measured one from the Crystallography Open Database"}, "values": {"bulk_modulus_GPa": 133, "shear_modulus_GPa": 44.4, "young_modulus_GPa": 120, "poisson_ratio": 0.35, "elastically_stable": true, "elastic_constants_GPa": {"C11": 233, "C12": 46.5, "C13": 94.9, "C22": 181, "C23": 118, "C33": 356, "C44": 28.6, "C55": 62.6, "C66": 14.0}, "density_g_per_cm3": 8.05, "hydrostatic_bulk_modulus_GPa": 123, "bulk_modulus_bounds_GPa": [123, 143], "shear_modulus_bounds_GPa": [33.7, 55.1], "universal_anisotropy_index": 3.3, "bulk_over_shear_modulus": 3.0, "young_moduli_along_x_y_z_GPa": [206, 141, 261], "linear_compressibilities_along_x_y_z_per_TPa": [3.22, 4.37, 0.51], "longitudinal_sound_speed_km_per_s": 4.89, "transverse_sound_speed_km_per_s": 2.35, "mean_sound_speed_km_per_s": 2.64, "debye_temperature_K": 324, "minimum_lattice_thermal_conductivity_W_per_m_K": 0.91}, "ground_state": {"method": "r²SCAN", "program": "dft", "energy_above_hull_meV_per_atom": 0, "magnetic_order": "none"}, "notes_on_the_results": {"notes": ["The crystal is so anisotropic that its polycrystal's shear modulus, and what follows from that, is only a rough guide."]}, "run_times": {"this_property": ["r²SCAN relaxation in a fixed cell for the elastic constants, 6 runs (6 atoms, 200 k-points): from 22 s to 90 s (both of those: 5 steps) on 4 vCPUs, summing to 4.2 min."]}}